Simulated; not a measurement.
{"step": "AlH3(N(CH3)3)* → AlH3* + N(CH3)3*", "covered_by": "Al*, 16 in the cell, or 14.9 a nm²", "face": "RuAl(100)", "about": "Part of a network of reactions for the thermal atomic layer deposition of RuAl on itself. The slab was cut from the crystal at rev-vdW-DF2's lattice (a = 2.993 Å), and is 8.8 Å thick, with its lowest 57% of atoms held and Al outermost. In rev-vdW-DF2 it had the lowest surface energy of 8 endings of 5 low-index faces that aren't polar, each in its smallest cell, at chemical potentials midway between those of the film's equilibria with its two neighbouring solids. In rev-vdW-DF2's tests of this slab with Cl, CO and an adatom, a finer k-mesh than the energies' moved an energy of adsorption by up to 0.02 eV (0.9%), a wider cell (where the site was the same) by 0.02 eV (0.9%), and more held layers by 0.02 eV (1.2%), where the percentages are of those energies' mean size.", "method": "Plane-wave PAW DFT in our DFT code. rev-vdW-DF2 made the structures and vibrations, from starts that learned potentials proposed, and r²SCAN+rVV10, optB88-vdW and RPBE are single points on those structures. optB88-vdW is close kin to rev-vdW-DF2, so their agreement shows little. RPBE has no dispersion, so it binds large fragments too weakly, to the slab and to each other. A star marks what is adsorbed. Energies are electronic, with no zero-point energy unless they say so. PET-MAD ran with D3 dispersion. The slab is Al48Ru36, with its lowest 48 atoms held, in a cell of 1.07 nm² by 30 Å, with a dipole correction. Its k-mesh is 2×2 shifted for structures and 3×3 for energies, which are extrapolated from a Gaussian smearing of 0.2 eV. Each energy had a search for lower electronic states. rev-vdW-DF2's also tested for a magnet, and the other methods have spin only where it found one. In a bond or a structure the slab's atoms are marked (s) and the layer's (l), and z is from the slab's highest atom under the layer alone. Atoms count as bonded within 1.22 times the sum of their covalent radii plus 0.1 Å, and hollows of different stacking aren't told apart. Wavenumbers are with the slab held still, so by the reduced mass the stretch of a bond to one of its atoms is too low, by up to about half where that atom is much the lighter. The layer is held still too, so the stretch of a heavy atom's bond to one of its light atoms can be several times too low. The layer serves as the surface. Its atoms stay near their places in the lowest arrangement found in which all touch the slab, and none of the slab's moves by over about 1.8 Å. Each energy is taken against that layer alone. Whatever the equation names is added to the whole layer. Whether such a layer would form, or last at a process's temperature, isn't tested here. Each reactant and product is at its lowest found, in a cell of its own with the whole layer.", "the_layer_alone_in_rev-vdW-DF2": {"copies_by_their_bonds": {"Al to 4 Al and 1 Ru": 8, "Al to 4 Al": 4, "no bond to the slab": 4}, "contacts_of_bonding_length_between_copies": {"Al–Al": 40}}, "search": "The learned potential PET-MAD began 18 scans and 40 guesses with the bonds half made, and refined the lowest. Another search began from a low pose of AlH3(N(CH3)3)* that DFT had relaxed, and DFT also tried pulling that apart. DFT tried only the lowest few paths, and a lower one may exist. Moves between sites are taken to be faster than the step.", "known_errors": ["Against 15 barriers of small molecules on Ru, Rh, Ir and NiAl, derived from measurements (three are those of functionals that match molecular beams, one of them RPBE), the mean absolute error was 0.41 eV (46% of the mean size) in rev-vdW-DF2, 0.50 (55%) in r²SCAN+rVV10, 0.35 (39%) in optB88-vdW and 0.16 (18%) in RPBE. On average rev-vdW-DF2 put the 7 from the gas 0.56 eV (77%) too low, the 5 splittings on the surface 0.29 eV (31%) too low and the 3 recombinations 0.28 eV (22%) too high. In rev-vdW-DF2, 29 differences between them of over 0.2 eV (0.87 on average) were 58% off, and 86% had the right sign. So rev-vdW-DF2 missed our pass mark (0.2 eV and 25%, with differences under 50% off and 85% right in sign). RPBE met it. Trends between faces are barely tested. No measured case had a halogen, a precursor or a large ligand, or was on Mo or a silicide.", "In all 26 whole reactions that were checked against tabulated enthalpies (of metal halides, carbonyls and RuO₄), all four methods put the way from the gaseous precursor to the film too far uphill, by a mean 1.6 to 1.9 eV a molecule (47% to 57% of the mean size). Their spread doesn't show this error, and how it's shared among the steps is unknown.", "That check is of clean faces. Among spectators only two values were checked, water's binding among O on Ru and CO's barrier to burning among O on Rh (with 0.44 of a layer, against the measured 0.5), and the mean absolute error was 0.18 eV (20% of the mean size) in rev-vdW-DF2, 0.33 (37%) in r²SCAN+rVV10, 0.18 (21%) in optB88-vdW and 0.27 (30%) in RPBE. These are too few for a pass.", "A lower arrangement may exist. A fragment that is no step's reactant has seldom had such a start.", "Of 161 random states and tops on covered faces, a search twice as long from another seed found one lower by over 0.1 eV for 29 (18%), by 1.12 eV at most, and only a higher one for 25. It found one for 1 of the 2 that had none.", "In 14 random cases with no spin in the narrower cells, VASP's r²SCAN+rVV10 gave the saddles' heights over their two ends within 0.008 eV of this program's on average (1.0% of their mean size), and 0.04 eV at worst."], "outcome": "The top is a saddle that was converged on DFT's forces, with a negative curvature along its mode. DFT relaxations from its two sides gave the structures before and after it. Those could stop at 0.05 eV/Å, so either may be a shelf and no true minimum.", "top_above_the_reactants_eV": {"covered": {"rev-vdW-DF2": 0.6, "r²SCAN+rVV10": 0.68, "optB88-vdW": 0.58, "RPBE": 0.5, "range": "0.18 eV, 31% of their mean size (0.10 eV without RPBE)"}, "clean": {"rev-vdW-DF2": 0.75, "r²SCAN+rVV10": 0.89, "optB88-vdW": 0.74, "RPBE": 0.61}}, "top_above_the_free_molecule_eV": {"covered": {"rev-vdW-DF2": -0.46, "r²SCAN+rVV10": -0.58, "optB88-vdW": -0.52, "RPBE": 0.17, "range": "0.75 eV, 173% of their mean size (0.12 eV without RPBE)", "signs": "differ, but only by RPBE's"}, "clean": {"rev-vdW-DF2": -1.35, "r²SCAN+rVV10": -1.44, "optB88-vdW": -1.33, "RPBE": -0.67}}, "rise_of_the_top_from_the_clean_face_eV": {"rev-vdW-DF2": 0.89, "r²SCAN+rVV10": 0.87, "optB88-vdW": 0.81, "RPBE": 0.84, "range": "0.08 eV, 9% of their mean size (0.08 eV without RPBE)", "signs": "agree"}, "rates": {"about": "By transition-state theory, at kT/h over the highest in free energy of the top and the two sides, with no tunnelling, diffusion or count of equivalent paths. Where two fragments meet, a constant is per site, and is to be multiplied by both coverages. The adsorbate's atoms vibrate harmonically on a rigid slab, with imaginary modes and those under 50 cm⁻¹ raised to that, which understates the entropy of what is loosely bound. They leave out the layer's own vibrations and the entropy of its arrangements. The products apart have no energy here, so no rise to them is counted.", "°C": [200, 300, 400], "forward": {"rev-vdW-DF2_zero_point_change_to_the_top_eV": -0.07, "rev-vdW-DF2_prefactor_over_the_top_at_300_°C_per_s": "3.0e+13", "log10_rate_constant_per_s": {"rev-vdW-DF2": [7.8, 8.8, 9.6], "r²SCAN+rVV10": [6.9, 8.1, 8.9], "optB88-vdW": [8.0, 9.0, 9.7], "RPBE": [8.8, 9.7, 10.3], "range": [1.9, 1.6, 1.4], "range_without_RPBE": [1.1, 0.9, 0.8]}}, "from_the_gas": {"about": "Of an ideal gas that is trapped at every collision, and then either leaves or takes this step, on 15 sites a nm².", "collisions_per_site_and_s_at_10_Pa": [8600.0, 7800.0, 7200.0], "log10_chance_per_collision": {"rev-vdW-DF2": [0.0, 0.0, -0.1], "r²SCAN+rVV10": [0.0, 0.0, 0.0], "optB88-vdW": [0.0, 0.0, 0.0], "RPBE": [-4.8, -4.4, -4.0], "range": [4.8, 4.4, 4.0], "range_without_RPBE": [0.0, 0.0, 0.1]}}}, "in_rev-vdW-DF2": {"apart": {"AlH3(N(CH3)3)*": "Al to 1 Al; H to 1 Al"}, "along_the_path": {"before": {"eV_against_the_top_on_the_structures_mesh": -0.62, "parting_Al1–N6_Å": 2.13, "bonded": "Al to 1 Al; H to 1 Al"}, "top": {"eV_against_the_top_on_the_structures_mesh": 0.0, "parting_Al1–N6_Å": 3.77, "bonded": "Al to 2 Al; H to 1 Al"}, "after": {"eV_against_the_top_on_the_structures_mesh": -0.71, "parting_Al1–N6_Å": 5.35, "bonded": "Al to 2 Al; N to 1 Al; H to 1 Al"}}, "at_the_top": {"bonds_to_the_slab_Å": {"Al1–Al(l)": [2.63, 2.94], "H17–Al(l)": [1.68]}, "own_bonds_Å": {"C2–N6": 1.46, "N6–C7": 1.46, "N6–C11": 1.46, "Al1–H15": 1.6, "Al1–H16": 1.61, "Al1–H17": 1.8}, "bader_charge_e": -0.31, "bader_charges_e": {"Al1": 1.95, "C2": 0.33, "N6": -0.96, "C7": 0.33, "C11": 0.33}, "work_function_eV": {"the_layer_alone": 4.3, "with_it": 4.37}, "wavenumbers_cm-1": "33i 31 39 57 60 77 92 144 215 261 274 285 298 326 370 415 418 462 611 687 819 1020 1024 1027 1033 1078 1085 1163 1253 1255 1382 1392 1414 1424 1427 1430 1442 1451 1457 1531 1764 1812 2804 2814 2827 2929 2950 2974 2976 3004 3020", "structure_Å": "Al1 0.00 0.00 4.96; C2 3.22 2.21 6.24; H3 3.83 2.51 7.13; H4 3.38 2.97 5.45; H5 2.16 2.23 6.53; N6 3.58 0.90 5.74; C7 4.97 0.86 5.33; H8 5.22 -0.12 4.90; H9 5.67 1.06 6.18; H10 5.16 1.63 4.56; C11 3.32 -0.14 6.73; H12 3.95 -0.02 7.63; H13 3.52 -1.13 6.29; H14 2.27 -0.11 7.04; H15 -0.24 0.49 6.46; H16 0.97 -1.24 4.64; H17 -1.62 -0.71 4.65; Al(l) -0.11 1.93 3.16; Al(l) -2.03 -0.89 3.02"}}, "doubts": ["Some of these results are doubtful; see the notes after them."], "notes_on_the_results": {"doubts": ["In rev-vdW-DF2 1 of 5 starts of AlH3(N(CH3)3)* didn't stay as they were. The lowest of those became AlH2(N(CH3)3)* + H*, 0.12 eV above the given state, which may be short-lived.", "The layer itself may not last. In rev-vdW-DF2 a structure of it in which a copy rose out of contact with the slab lay 0.46 eV lower, and was set aside."]}, "run_times": ["a search for a fragment's layers with the learned potential PET-MAD (108 atoms): 731 s on 16 vCPUs (AMD EPYC).", "anneals by molecular dynamics, and relaxations with a learned potential, and not DFT (100 atoms): 118 s on one shared H100.", "relaxations with a learned potential, and not DFT (100 atoms): 1 s on one shared H100.", "rev-vdW-DF2 relaxation of a slab in our DFT code, 5 runs (100 atoms): 37 to 77 s each on 16 vCPUs (AMD EPYC).", "rev-vdW-DF2 single point on a slab in our DFT code, with a search for lower electronic states, 4 runs (100 to 117 atoms): 21 to 1,519 s each on 16 vCPUs (AMD EPYC, Intel Xeon).", "a search for a fragment's poses with the learned potential PET-MAD (117 atoms): 1,476 s on 16 vCPUs (AMD EPYC).", "a search for a step's saddles with the learned potential PET-MAD, 2 runs (117 atoms): 1,682 to 3,154 s each on 16 vCPUs (AMD EPYC, Intel Xeon).", "rev-vdW-DF2 search for a saddle and its ends in our DFT code, with the learned potential PET-MAD choosing the steps, 3 runs (117 atoms): 1,279 to 3,682 s each on 16 vCPUs (AMD EPYC, Intel Xeon).", "r²SCAN+rVV10 single point on a slab in our DFT code, with a search for lower electronic states, 2 runs (100 to 117 atoms): 142 to 263 s each on 16 vCPUs (AMD EPYC, Intel Xeon).", "optB88-vdW single point on a slab in our DFT code, with a search for lower electronic states, 2 runs (100 to 117 atoms): 52 to 65 s each on 16 vCPUs (AMD EPYC).", "RPBE single point on a slab in our DFT code, with a search for lower electronic states, 2 runs (100 to 117 atoms): 49 to 59 s each on 16 vCPUs (AMD EPYC, Intel Xeon).", "rev-vdW-DF2 force constants of an adsorbate by finite differences in our DFT code, 3 runs (117 atoms): 521 to 1,644 s each on 16 vCPUs (AMD EPYC, Intel Xeon)."]}